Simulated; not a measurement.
{"material": "amorphous Hf₄₃Si₂₆Al₂₅Zr₆ oxide", "family": "amorphous high-κ oxides", "design": {"base": "Hf", "second": "Zr", "second_percent": 6, "third": "Al", "third_percent": 25, "fourth": "Si", "fourth_percent": 26, "nitrogen": 0}, "nominal_atomic_percent": {"Al": 8.7, "Hf": 14.96, "O": 65.22, "Si": 9.04, "Zr": 2.09}, "method": "One cell of this glass, which learned potentials quenched from the melt and DFT then relaxed. One cell's values scatter about the glass's. Springs kept the hot anions from pairing. So fast a quench leaves more disorder than a real glass has, and the composition may really crystallise or unmix. VASP then calculated the cells in r²SCAN+rVV10 at one k-point, without spin. A cell counts as relaxed if no force is over 0.15 eV/Å. A learned potential proposes how the ions follow a strain or a field, and directions in which it slides are pinned. That can leave one cell's modulus a fifth too high. The moduli are Voigt's averages, an upper bound. Neighbours are counted within 1.32 times the cation's usual distance to its three nearest anions, and their means are over the cations. The mean bond length averages each kind of bond's median. The formation energy is from the elements' crystals and molecules, whose runs had their own cutoff and k-meshes, with no correction. The electrons' responses are plain r²SCAN's. The spectrum is of independent electrons on a finer mesh, with the empty bands raised by HSE06's shift. Tauc's line is fitted where α is 30,000 to 200,000 per cm, and no gap is given where it ends well below the cells' lowest transitions. The index is at 633 nm, from ε∞ in a finite field, with that spectrum's dispersion.", "check_against_measurements": {"summary": "Against measurements on dense films and bulk glasses of oxides and oxynitrides, this method's mean error, and its root-mean-square error in a change, were: density 1% low and 5% (45 cases); Young's modulus 18% low and 21% (29 cases); index 1% high and 3% (34 cases); dielectric constant κ 3% low and 37% (76 cases); Tauc gap 13% low and 23% (31 cases, and 1 with no value). Over amorphous materials of all sorts, they were 1% high and 2% for 50 bond lengths, and 1% high and 13% for 53 coordination numbers. No formation energy or thermal conductivity was compared.", "properties": {"density": {"bar": "met", "least_change_taken_as_resolved": "12%"}, "Young's modulus": {"bar": "missed, with an error in a change of 21% (23% among films), against a bar of 11% and 64% for predicting no change", "least_change_taken_as_resolved": "26%"}, "refractive index": {"bar": "missed, with an error in a change of 4.1% among films, against a bar of 3.5% and 19% for predicting no change", "least_change_taken_as_resolved": "7%"}, "dielectric constant κ": {"bar": "missed, with an error in a change of 37% (45% among films), against a bar of 15% and 90% for predicting no change", "least_change_taken_as_resolved": "57%"}, "Tauc gap": {"bar": "missed, with an error in a change of 23%, against a bar of 9% and 39% for predicting no change", "least_change_taken_as_resolved": "26%"}, "mean bond length": {"bar": "missed, with an error in a change of 2.7% among films, against a bar of 2% and 22% for predicting no change", "least_change_taken_as_resolved": "4%"}, "mean coordination number": {"bar": "missed, with an error in a change of 13% (15% among films), against a bar of 10% and 69% for predicting no change", "least_change_taken_as_resolved": "17%"}}}, "atoms_in_the_cell": {"Al": 8, "Hf": 15, "O": 64, "Si": 9, "Zr": 2}, "density_g_per_cm3": 5.859, "youngs_modulus_gpa": 119.34, "mean_coordination": 5.176, "mean_bond_length_angstrom": 1.938, "formation_energy_ev_per_atom": -3.38, "static_dielectric_constant": 10.525, "refractive_index": 1.836, "tauc_gap_ev": 5.73, "bulk_modulus_gpa": 102.435, "shear_modulus_gpa": 45.695, "electronic_dielectric_constant": 3.297, "hse06_gap_between_levels_at_gamma_ev": 5.695, "failures": [], "structure_from_the_learned_potential": {"cubic_cell_side_angstrom": 10.722, "positions_angstrom": {"Al": [[6.705, 2.213, 3.421], [9.608, 5.953, 4.466], [7.865, 10.341, 1.595], [8.242, 3.968, 2.293], [3.757, 10.2, 10.479], [8.055, 7.208, 2.498], [3.307, 4.835, 6.806], [7.745, 7.472, 6.99]], "Hf": [[5.863, 5.385, 9.36], [9.185, 10.631, 7.525], [3.006, 2.491, 4.293], [9.103, 9.077, 4.474], [9.867, 2.172, 4.895], [4.852, 7.244, 1.331], [1.59, 1.742, 7.978], [2.68, 4.86, 9.776], [7.216, 2.585, 8.939], [5.337, 6.718, 4.567], [4.842, 10.53, 2.843], [10.546, 5.87, 1.625], [2.187, 6.065, 4.052], [5.106, 2.451, 0.905], [8.162, 7.582, 9.864]], "O": [[5.312, 9.147, 1.551], [0.913, 4.994, 0.155], [4.161, 3.523, 5.841], [4.617, 2.052, 3.048], [0.335, 5.329, 3.475], [0.241, 0.333, 8.161], [9.887, 6.565, 9.442], [6.411, 3.558, 7.39], [9.686, 0.237, 3.979], [0.505, 2.656, 6.509], [10.385, 9.551, 6.015], [5.135, 9.924, 9.467], [1.071, 7.48, 5.154], [2.859, 1.252, 6.444], [5.409, 9.009, 4.249], [2.805, 4.215, 3.519], [4.293, 5.459, 8.175], [8.727, 7.133, 5.593], [2.638, 0.747, 9.746], [9.792, 4.417, 5.486], [3.102, 8.669, 0.418], [9.159, 2.319, 9.034], [6.103, 7.8, 6.286], [1.18, 9.562, 2.056], [3.372, 0.116, 4.282], [7.569, 9.576, 10.639], [0.966, 2.617, 9.801], [2.576, 3.659, 8.097], [1.562, 1.606, 1.466], [9.723, 7.498, 3.383], [1.553, 7.008, 1.878], [4.156, 0.615, 1.054], [2.382, 9.382, 6.386], [9.499, 4.113, 1.12], [7.572, 9.775, 5.699], [1.664, 4.947, 5.966], [5.548, 3.449, 9.942], [1.98, 6.547, 9.072], [8.431, 8.716, 8.11], [0.527, 8.099, 7.781], [3.693, 6.183, 5.543], [8.91, 7.03, 0.976], [9.338, 0.469, 1.28], [7.838, 4.391, 9.695], [3.849, 6.897, 3.1], [6.513, 1.25, 10.587], [6.204, 5.025, 5.146], [6.59, 3.382, 2.004], [6.333, 2.323, 5.086], [0.611, 8.346, 10.47], [8.493, 2.694, 3.49], [8.47, 5.486, 3.119], [8.854, 1.386, 6.321], [4.225, 5.685, 0.107], [1.002, 1.897, 3.997], [7.932, 9.016, 2.745], [10.648, 4.709, 8.019], [7.307, 0.429, 8.415], [6.382, 6.952, 10.641], [7.276, 6.479, 8.325], [4.902, 10.278, 6.431], [6.32, 6.79, 2.695], [6.699, 0.62, 2.603], [3.247, 3.107, 0.29]], "Si": [[6.01, 9.346, 5.719], [6.577, 10.545, 9.736], [0.311, 4.287, 6.555], [0.965, 8.572, 6.319], [5.829, 3.615, 5.878], [3.372, 10.546, 5.895], [2.099, 1.971, 0.047], [1.607, 8.398, 1.039], [0.59, 7.316, 9.173]], "Zr": [[0.211, 0.517, 2.369], [9.893, 4.035, 9.758]]}}, "structure_relaxed_by_dft": {"cubic_cell_side_angstrom": 10.725, "positions_angstrom": {"Al": [[6.697, 2.216, 3.414], [9.624, 5.967, 4.474], [7.867, 10.342, 1.593], [8.24, 3.977, 2.297], [3.756, 10.199, 10.487], [8.06, 7.211, 2.501], [3.308, 4.828, 6.804], [7.741, 7.471, 6.99]], "Hf": [[5.863, 5.388, 9.373], [9.191, 10.623, 7.529], [3.007, 2.489, 4.298], [9.104, 9.082, 4.468], [9.862, 2.172, 4.901], [4.861, 7.243, 1.332], [1.581, 1.755, 7.985], [2.678, 4.852, 9.78], [7.222, 2.589, 8.944], [5.335, 6.722, 4.565], [4.85, 10.536, 2.838], [10.542, 5.876, 1.635], [2.195, 6.056, 4.043], [5.11, 2.451, 0.904], [8.16, 7.583, 9.869]], "O": [[5.321, 9.151, 1.543], [0.914, 5.01, 0.155], [4.164, 3.511, 5.837], [4.633, 2.05, 3.052], [0.34, 5.329, 3.479], [0.242, 0.334, 8.165], [9.89, 6.568, 9.442], [6.413, 3.561, 7.393], [9.696, 0.239, 3.987], [0.48, 2.65, 6.521], [10.387, 9.549, 6.011], [5.133, 9.933, 9.467], [1.048, 7.443, 5.175], [2.845, 1.247, 6.455], [5.409, 9.021, 4.244], [2.821, 4.21, 3.505], [4.288, 5.438, 8.184], [8.715, 7.14, 5.582], [2.627, 0.738, 9.76], [9.789, 4.429, 5.485], [3.111, 8.662, 0.428], [9.168, 2.336, 9.035], [6.102, 7.802, 6.282], [1.204, 9.582, 2.06], [3.371, 0.13, 4.276], [7.571, 9.576, 10.642], [0.974, 2.633, 9.813], [2.563, 3.658, 8.083], [1.575, 1.635, 1.49], [9.736, 7.502, 3.377], [1.548, 7.015, 1.897], [4.153, 0.618, 1.053], [2.378, 9.371, 6.354], [9.496, 4.121, 1.121], [7.575, 9.776, 5.7], [1.672, 4.914, 5.946], [5.563, 3.448, 9.95], [1.983, 6.544, 9.07], [8.433, 8.711, 8.109], [0.53, 8.122, 7.798], [3.694, 6.171, 5.544], [8.906, 7.032, 0.974], [9.351, 0.456, 1.277], [7.836, 4.41, 9.694], [3.854, 6.907, 3.105], [6.516, 1.248, 10.594], [6.203, 5.022, 5.141], [6.588, 3.396, 2.003], [6.346, 2.314, 5.085], [0.612, 8.342, 10.487], [8.492, 2.696, 3.484], [8.487, 5.493, 3.118], [8.855, 1.373, 6.324], [4.221, 5.685, 0.111], [0.997, 1.906, 4.013], [7.936, 9.02, 2.743], [10.66, 4.721, 8.018], [7.317, 0.431, 8.422], [6.39, 6.952, 10.659], [7.261, 6.488, 8.328], [4.894, 10.281, 6.427], [6.33, 6.795, 2.707], [6.707, 0.625, 2.588], [3.259, 3.101, 0.266]], "Si": [[6.01, 9.351, 5.718], [6.578, 10.55, 9.739], [0.306, 4.285, 6.552], [0.958, 8.564, 6.32], [5.834, 3.608, 5.875], [3.362, 10.551, 5.888], [2.099, 1.969, 0.054], [1.613, 8.4, 1.05], [0.595, 7.317, 9.179]], "Zr": [[0.218, 0.53, 2.378], [9.892, 4.055, 9.761]]}}, "run_times": ["melt and quench on the learned potential PET-MAD-S 1.6 (with VASP's single points, to correct its pressure), 6 runs (98 to 103 atoms): 3,108 to 5,863 s each on 4 vCPUs (AMD EPYC, Intel Xeon).", "r²SCAN+rVV10 relaxation in VASP, 6 runs (98 to 103 atoms): 214 to 375 s each on 16 vCPUs (AMD EPYC, Intel Xeon).", "r²SCAN response to a field in VASP, 4 runs (98 to 103 atoms): 793 to 1,730 s each on 16 vCPUs (AMD EPYC, Intel Xeon).", "r²SCAN+rVV10 force constants in VASP, 4 runs (98 to 103 atoms): 403 to 658 s each on 16 vCPUs (AMD EPYC, Intel Xeon).", "r²SCAN+rVV10 elastic constants in VASP, 6 runs (98 to 103 atoms): 822 to 1,163 s each on 16 vCPUs (AMD EPYC, Intel Xeon).", "HSE06 levels in VASP, 4 runs (98 to 103 atoms): 103 to 247 s each on 16 vCPUs (Intel Xeon).", "r²SCAN optical spectrum in VASP, 4 runs (98 to 103 atoms): 477 to 585 s each on 16 vCPUs (Intel Xeon)."]}